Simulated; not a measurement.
{"series": "The intrinsic stacking fault on (1 1 1) in fcc Ni(1−x)V(x)", "what_changes": "the composition", "about": "These values are gathered from the members' own records, and the series may have further members that aren't given here. A pair of members is compared in the methods that have both. The methods disagree on it if two put it in opposite orders, each by more than any stated margin, and it's otherwise too close to tell if one is within that margin. Signs are counted likewise. A percentage is null where the mean size is within the margin. Agreement between methods doesn't show that they're right.", "quantities": [{"quantity": "the fault's energy, in mJ/m²", "methods_and_checks": ["The changes from the pure host missed their check against six measured alloys, of Cu, Ag, Ni and Ge. All fell, as measured, but five fell too far, and the median error was 91% (19 mJ/m²). In Cu that can take the energy below zero, where the measured ones stay positive. The one semiconductor was GeSi, whose measured change is within its own error. Real alloys needn't be random."], "members": [{"member": "x = 0"}, {"member": "x = 0.083"}]}]}